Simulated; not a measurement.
{"formula": "CuMn2(PO4)2", "space_group": "P-1", "property": "dielectric response", "method": {"name": "r²SCAN+U (U = 1.7 eV on Mn) finite displacements for the vibrations and the Born charges, by forces and Berry phases, and HSE06 perturbation theory for the electronic permittivity, at 0 K, in its magnetic order", "program": "dft", "known_error": "In our tests of this method on magnetic insulators in which HSE06 gave a value, most of them with a U, the electronic permittivity was typically 5% from the measured one (12 crystals, whose mean errors reached 10%), and the static one typically 7% (15, many measured at room temperature, whose mean errors reached 21%)."}, "notes": ["Perturbation theory here doesn't take r²SCAN with spin, so the electronic permittivity is HSE06's, on the same structure.", "The indices and the reflectance, at normal incidence, hold well below the gap and above the vibrations, and the polarisability is by Clausius and Mossotti's relation. A single permittivity is a mean over directions, and the single index and the reflectance follow from the mean electronic permittivity. The principal indices are listed lowest first, and the birefringence is their spread.", "Tensors have x along a and y in the plane of a and b, and a Born tensor is that of the atom at its site's listed position, with a row for each direction of the field. An element's sites are numbered in the structure's order.", "The listed frequencies are harmonic, at Γ and transverse, with each degenerate set given once. Stability away from Γ wasn't calculated.", "The remaining notes are on the crystal's structure and ground state.", "r²SCAN+U can choose the wrong magnetic order, or give one to a crystal that really has none."], "caution": "Some of these results are doubtful; see the notes after them.", "values": {"static_permittivity": 7.07, "electronic_permittivity": 3.05, "ionic_permittivity": 4.01, "refractive_index": 1.75, "principal_refractive_indices": [1.679, 1.755, 1.807], "birefringence": 0.128, "reflectance_below_the_gap": 0.074, "electronic_polarisability_Å3_per_formula_unit": 14.9, "static_permittivity_tensor": [[7.43, -0.1, 0.48], [-0.1, 6.69, 0.25], [0.48, 0.25, 7.09]], "electronic_permittivity_tensor": [[3.18, -0.04, 0.12], [-0.04, 3.07, -0.12], [0.12, -0.12, 2.9]], "born_charges_e": [{"site": "Cu", "mean": 1.85, "tensor": [[2.46, 0.01, 0.2], [-0.05, 1.9, -0.49], [0.17, -0.52, 1.18]]}, {"site": "Mn", "mean": 2.44, "tensor": [[2.25, -0.09, 0.17], [-0.18, 2.49, 0], [0.24, 0.01, 2.59]]}, {"site": "P", "mean": 3.51, "tensor": [[4.01, 0.21, -0.57], [-0.14, 3.2, -0.19], [0.27, 0.41, 3.3]]}, {"site": "O1", "mean": -1.66, "tensor": [[-1.83, 0.32, -0.1], [0.49, -1.86, 0.36], [-0.14, 0.23, -1.29]]}, {"site": "O2", "mean": -1.66, "tensor": [[-1.88, -0.41, 0.93], [-0.31, -1.28, 0.07], [0.29, 0, -1.84]]}, {"site": "O3", "mean": -1.71, "tensor": [[-2.56, -0.09, -0.27], [0.13, -1.39, 0.34], [-0.48, 0.19, -1.18]]}, {"site": "O4", "mean": -1.84, "tensor": [[-1.22, 0.05, -0.26], [0.04, -2.11, -0.35], [-0.26, -0.58, -2.18]]}], "infrared_active_frequencies_cm-1": [124, 155, 188, 203, 236, 251, 265, 339, 385, 399, 515, 543, 602, 615, 932, 952, 986, 1088], "permittivity_that_each_adds": [0.12, 0.43, 0.2, 0.59, 0.46, 0.35, 0.37, 0.39, 0.09, 0.02, 0.06, 0.11, 0.12, 0.12, 0.04, 0.24, 0.18, 0.13], "other_optical_frequencies_cm-1": [107, 125, 159, 183, 195, 245, 256, 304, 387, 409, 470, 556, 598, 616, 934, 950, 1035, 1082], "highest_polar_longitudinal_frequency_cm-1": 1161}, "structure": {"cell": {"a": 4.818, "b": 5.439, "c": 6.585, "alpha": 72.63, "beta": 86.68, "gamma": 69.2}, "sites": [["Cu", "1a", 0, 0, 0], ["Mn", "2i", 0.2891, 0.2633, 0.3064], ["P", "2i", 0.3663, 0.3369, 0.7805], ["O", "2i", 0.1721, 0.6328, 0.6696], ["O", "2i", 0.235, 0.2222, -0.0057], ["O", "2i", 0.3217, 0.6637, 0.1668], ["O", "2i", 0.3936, 0.1478, 0.6409]], "relaxed_in": "r²SCAN+U (U = 1.7 eV on Mn)", "starting_structure": "a calculated one from the Open Quantum Materials Database"}, "ground_state": {"method": "r²SCAN+U", "program": "dft", "energy_above_hull_meV_per_atom": 0, "magnetic_order": "ferrimagnetic"}, "notes_on_the_results": {"notes": ["Of the 4.01 that the ions add to the mean permittivity, 0.59 comes from the vibration at 203 cm⁻¹ (kinetic energy 53% Mn and 38% O), 0.46 from that at 236 cm⁻¹ (66% O, 21% Mn and 10% Cu) and 0.43 from that at 155 cm⁻¹ (56% O, 23% Mn and 19% Cu). The lowest vibration that adds 0.1 or more is at 124 cm⁻¹ (65% Cu, 21% O and 10% Mn), and adds 0.12. The polar vibrations' mean frequency, weighted by what each adds and taken over inverse squares, is 238 cm⁻¹.", "The lowest optical vibration's kinetic energy is 47% O, 42% Mn and 11% P, and the highest one's 58% O and 42% P.", "Where the gap without exact exchange is narrow or closed, as it is here, HSE06's electronic permittivity can be far off.", "The structure's symmetry forbids piezoelectricity.", "For comparison, the crystal was relaxed again and calculated wholly in PBEsol, with a U of 7 eV on Cu and 3.9 eV on Mn. Its volume there is 0.5% larger. Its gap on the k-mesh is then 1.09 eV. That gives a mean electronic permittivity of 3.84 and a static one of 8.04, with the lowest vibration at 102 cm⁻¹. That relaxation, and any run in PBEsol with phonons or Berry phases, count in this record's times, but not in its values.", "The remaining notes are on the crystal's structure and ground state.", "The crystal has moments on Cu, which has no U, and in our tests on such compounds the gap in r²SCAN+U was typically a third of HSE06's."]}, "run_times": {"this_property": ["r²SCAN+U finite-difference Γ-point phonons with their ground state (13 atoms, 160 k-points, spin-polarised): 5.6 min on 16 vCPUs (AMD EPYC).", "r²SCAN+U single point with Berry-phase polarisation, 40 runs (13 atoms, 336 k-points, spin-polarised): 18 to 41 s each on 16 vCPUs, summing to 23 min.", "HSE06 single point (13 atoms, 60 k-points, spin-polarised): 40 s on 16 vCPUs (AMD EPYC).", "HSE06 DFPT permittivity and Born charges with their ground state (13 atoms, 60 k-points, further k-points of its own for the field's response, spin-polarised): 4.5 min on 32 vCPUs (AMD EPYC).", "PBEsol+U single point, 4 runs (13 atoms, spin-polarised): from 8 s (40 k-points, light settings) to 19 s (75 k-points) on 4 vCPUs (AMD EPYC), summing to 56 s.", "PBEsol+U single point (13 atoms, 280 k-points, spin-polarised): 14 s on 16 vCPUs (AMD EPYC).", "PBEsol+U search for the lowest filling of the orbitals, 2 runs (13 atoms, 18 k-points, spin-polarised, light settings): 8 to 9 s each on 4 vCPUs (AMD EPYC).", "PBEsol+U relaxation (13 atoms, 75 k-points, spin-polarised, 6 steps): 16 s on 16 vCPUs (AMD EPYC).", "PBEsol+U single point with band energies, 3 runs (13 atoms, 280 k-points, spin-polarised): from 15 s (bands at 30 k-points) to 22 s (bands at 241 k-points) on 16 vCPUs (AMD EPYC), summing to 53 s.", "PBEsol+U DFPT Γ-point phonons, permittivity and Born charges with their ground state (13 atoms, 160 k-points, further k-points of its own for the field's response, spin-polarised): 2.0 min on 16 vCPUs (AMD EPYC).", "Together these used 11 vCPU-hours."]}}